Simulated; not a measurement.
{"formula": "RuPt4", "space_group": "I4/m", "property": "orbital make-up of the electronic states", "method": {"name": "r²SCAN, with Löwdin's projections of the states", "program": "our DFT code", "known_error": "In our tests on 61 crystals, our DFT code and VASP agreed within 0.05 eV on a centre and 1 point on a share nine times in ten, but another choice of orbitals often changes a share by 10 to 60% of itself, and typically moves a centre by 0.1 eV, or by 0.3 for an early metal's d and 0.7 for a metal's p."}, "notes": ["Our DFT code projects the states on free atoms' orbitals, made orthogonal by Löwdin's method, and our own script averages over energy, so counts and shares are approximate.", "A shell's centre is the mean energy of the middle 80% of its filled states, over all its element's atoms, and its marks are the means around their 10% and 90% points. Its count includes its share of the bonds, so a formally empty shell has one too.", "Energies are from the Fermi level, and states are counted down to −12 eV. A shell may have gaps between its marks, so its centre is a mean and needn't be a level. Weight in a distant band can pull a mark far out, and the centre too.", "Densities of states are of both spins, and are converged to about 5%, except beside narrow peaks and in dips. Those at the Fermi level are averaged over about 0.1 eV, so beside a steep edge they take in its tail.", "The rest of the states lies in shells that aren't named, such as most elements' outer s, or in no orbital, as between the atoms. Most metals' empty p shells aren't projected on, so their neighbours' counts and shares take in part of that weight.", "These states are calculated without spin–orbit coupling, which would split Pt 5d.", "The remaining notes are on the crystal's structure and ground state.", "The magnetic orders were compared without spin–orbit coupling, which is strong on Ru, and can change which is lowest."], "caution": "The crystal's structure or ground state is in some doubt; see the notes after the results.", "structure": {"cell": {"a": 6.185, "c": 3.9}, "sites": [["Ru", "2a", 0, 0, 0], ["Pt", "8h", 0.2029, 0.3979, 0]], "relaxed_in": "r²SCAN", "starting_structure": "a calculated one from the Alexandria database"}, "values": {"filled_shells": {"Ru 4d": {"electrons_per_atom": 7.2, "centre_eV": -2.89, "lower_mark_eV": -6.1, "upper_mark_eV": -0.5}, "Pt 5d": {"electrons_per_atom": 8.9, "centre_eV": -3.72, "lower_mark_eV": -6.4, "upper_mark_eV": -0.9}}, "states_at_the_fermi_level_per_eV_per_atom": 1.23, "mean_states_per_eV_per_atom_in_ranges_from_the_fermi_level": {"−1.5 to 0 eV": 1.13, "−0.3 to 0 eV": 1.2, "0 to 0.3 eV": 1.33, "0 to 1.5 eV": 0.79}, "shares_at_the_fermi_level_percent": {"Pt 5d": 65, "Ru 4d": 30, "the rest": 5}, "states_at_the_fermi_level_per_eV_per_atom_of_its_element": {"Ru 4d": 1.86, "Pt 5d": 0.99}}, "ground_state": {"method": "r²SCAN", "program": "our DFT code", "energy_above_hull_meV_per_atom": 21, "magnetic_order": "ferromagnetic", "kind_of_order_is_decided_in_this_method": false}, "notes_on_the_results": {"notes": ["Within 1.5 eV of the Fermi level the density of states, per eV and atom and averaged over about 0.1 eV, is highest (1.44) at +0.25 eV. Within 1.5 eV of the Fermi level it is lowest (0.27) at the upper end of that range.", "The remaining notes are on the crystal's structure and ground state.", "The magnetic order is undecided, since the lowest states are too close to rank with confidence. DFT often gives a metal weak moments that the real one lacks, so this one's may not be real."]}, "run_times": {"this_property": ["Our DFT code, r²SCAN single point with density of states (5 atoms, 11×11×11 k-mesh, 20×20×20 k-mesh for the density of states, spin-polarised): 37 s on 16 vCPUs (AMD EPYC)."]}}